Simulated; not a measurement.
{"formula": "RbMn(NO2)3", "space_group": "R3", "property": "effective masses", "method": {"name": "r²SCAN+U without spin–orbit coupling or phonons, as the bare bands' conductivity masses, averaged over each edge's carriers at 300 K", "program": "The DFT code and BoltzTraP2 26.3.1"}, "notes": ["A carrier's mass is the harmonic mean over directions.", "The distance to the next band is the least at one k-point, among the states within 0.1 eV of the edge.", "The moments are held in their order, which a real crystal may have lost at 300 K. Another order, even of nearly the same energy, can halve or double a heavy mass.", "These masses can depend strongly on the U, and with the same U two codes differed by a quarter in one of our tests. Real carriers in such a crystal may hop as small polarons, which are left out.", "The remaining notes are on the crystal's structure and ground state.", "In our tests on oxides of divalent Mn or Ni, the gap in r²SCAN with a U was mostly too narrow, by up to 1.8 eV.", "r²SCAN+U can choose the wrong magnetic order, or give one to a crystal that really has none."], "caution": "Some of these results are doubtful; see the notes after them.", "values": {"electron_mass_mₑ": 11, "electron_masses_by_direction_mₑ": {"in the ab plane": 10, "along c": 12}, "electron_density_of_states_mass_mₑ": 14, "effective_density_of_conduction_states_at_300_K_per_cm3": 1.3e+21, "distance_to_the_next_conduction_band_of_its_spin_eV": 0.01, "hole_mass_mₑ": 6.3, "hole_masses_by_direction_mₑ": {"in the ab plane": 7.3, "along c": 4.9}, "hole_density_of_states_mass_mₑ": 7.0, "effective_density_of_valence_states_at_300_K_per_cm3": 4.6e+20, "distance_to_the_next_valence_band_of_its_spin_eV": 0.0}, "structure": {"cell": {"a": 7.45, "c": 8.95}, "sites": [["Rb", "3a", 0, 0, 0], ["Mn", "3a", 0, 0, 0.4613], ["N", "9b", 0.1782, 0.3908, 0.3035], ["O", "9b", 0.1037, 0.4413, 0.9528], ["O", "9b", 0.1039, 0.7186, 0.4102]], "relaxed_in": "r²SCAN+U (U = 1.7 eV on Mn)", "starting_structure": "a calculated one from the Open Quantum Materials Database"}, "ground_state": {"method": "r²SCAN+U", "program": "dft", "energy_above_hull_meV_per_atom": 190, "magnetic_order": "antiferromagnetic"}, "notes_on_the_results": {"notes": ["The magnetic cell is twice as large as the crystal's primitive cell. That folds the bands, so the next band can be the same one, brought from another wavevector."], "on_the_method": {"known_error": "We have no test on magnets or on bands as narrow as its electrons' and holes', whose masses depend strongly on the functional and the U, and whose real carriers often hop as small polarons."}}, "run_times": {"this_property": ["r²SCAN+U single point with band energies, 7 runs (22 atoms, 5×5×5 k-mesh, spin-polarised): from 24 s (bands at 1 k-point) to 2.6 min (bands at 320 k-points) on 16 vCPUs (Intel Xeon), summing to 9.3 min.", "BoltzTraP2, band interpolation and Boltzmann transport (22 atoms, 16 bands, 391 irreducible k-points): 23 s on 4 vCPUs (AMD EPYC).", "Together these used 2.5 vCPU-hours."]}}